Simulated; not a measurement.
{"material": "amorphous B₄₂Al₂₈Si₁₆Ca₁₄ oxynitride with 11% N", "family": "silicate glasses and oxynitrides", "design": {"base": "B", "second": "Si", "second_percent": 16, "third": "Al", "third_percent": 28, "fourth": "Ca", "fourth_percent": 14, "nitrogen": 11}, "nominal_atomic_percent": {"Al": 11.52, "B": 17.27, "Ca": 5.76, "N": 6.48, "O": 52.39, "Si": 6.58}, "method": "One cell of this glass, which learned potentials quenched from the melt and DFT then relaxed. One cell's values scatter about the glass's. Springs kept the hot anions from pairing. So fast a quench leaves more disorder than a real glass has, and the composition may really crystallise or unmix. VASP then calculated the cells in r²SCAN+rVV10 at one k-point, without spin. A cell counts as relaxed if no force is over 0.15 eV/Å. A learned potential proposes how the ions follow a strain or a field, and directions in which it slides are pinned. That can leave one cell's modulus a fifth too high. The moduli are Voigt's averages, an upper bound. Neighbours are counted within 1.32 times the cation's usual distance to its three nearest anions, and their means are over the cations. The mean bond length averages each kind of bond's median. The formation energy is from the elements' crystals and molecules, whose runs had their own cutoff and k-meshes, with no correction. The electrons' responses are plain r²SCAN's. The spectrum is of independent electrons on a finer mesh, with the empty bands raised by HSE06's shift. Tauc's line is fitted where α is 30,000 to 200,000 per cm, and no gap is given where it ends well below the cells' lowest transitions. The index is at 633 nm, from ε∞ in a finite field, with that spectrum's dispersion.", "check_against_measurements": {"summary": "Against measurements on dense films and bulk glasses of oxides and oxynitrides, this method's mean error, and its root-mean-square error in a change, were: density 1% low and 5% (45 cases); Young's modulus 18% low and 21% (29 cases); index 1% high and 3% (34 cases); dielectric constant κ 3% low and 37% (76 cases); Tauc gap 13% low and 23% (31 cases, and 1 with no value). Over amorphous materials of all sorts, they were 1% high and 2% for 50 bond lengths, and 1% high and 13% for 53 coordination numbers. No formation energy or thermal conductivity was compared.", "properties": {"density": {"bar": "met", "least_change_taken_as_resolved": "12%"}, "Young's modulus": {"bar": "missed, with an error in a change of 21% (23% among films), against a bar of 11% and 64% for predicting no change", "least_change_taken_as_resolved": "26%"}, "refractive index": {"bar": "missed, with an error in a change of 4.1% among films, against a bar of 3.5% and 19% for predicting no change", "least_change_taken_as_resolved": "7%"}, "dielectric constant κ": {"bar": "missed, with an error in a change of 37% (45% among films), against a bar of 15% and 90% for predicting no change", "least_change_taken_as_resolved": "57%"}, "Tauc gap": {"bar": "missed, with an error in a change of 23%, against a bar of 9% and 39% for predicting no change", "least_change_taken_as_resolved": "26%"}, "mean bond length": {"bar": "missed, with an error in a change of 2.7% among films, against a bar of 2% and 22% for predicting no change", "least_change_taken_as_resolved": "4%"}, "mean coordination number": {"bar": "missed, with an error in a change of 13% (15% among films), against a bar of 10% and 69% for predicting no change", "least_change_taken_as_resolved": "17%"}}}, "atoms_in_the_cell": {"Al": 12, "B": 17, "Ca": 6, "N": 7, "O": 53, "Si": 7}, "density_g_per_cm3": 2.536, "youngs_modulus_gpa": 75.161, "mean_coordination": 3.976, "mean_bond_length_angstrom": 1.793, "formation_energy_ev_per_atom": -2.726, "static_dielectric_constant": 7.427, "refractive_index": 1.628, "tauc_gap_ev": 5.935, "bulk_modulus_gpa": 46.671, "shear_modulus_gpa": 30.514, "electronic_dielectric_constant": 2.606, "hse06_gap_between_levels_at_gamma_ev": 5.047, "failures": [], "structure_from_the_learned_potential": {"cubic_cell_side_angstrom": 10.829, "positions_angstrom": {"Al": [[8.978, 6.417, 0.439], [7.39, 3.098, 8.621], [3.314, 2.307, 3.441], [0.8, 2.783, 5.726], [0.823, 2.053, 2.796], [2.085, 6.224, 8.929], [4.956, 6.295, 7.146], [10.211, 8.082, 9.073], [2.248, 10.733, 1.316], [0.54, 7.364, 6.312], [6.016, 0.127, 7.659], [8.515, 6.695, 5.017]], "B": [[9.469, 0.618, 3.684], [4.057, 5.502, 10.603], [2.715, 8.144, 2.204], [5.062, 8.497, 3.061], [6.48, 5.192, 10.252], [8.725, 2.348, 4.987], [7.662, 7.799, 2.666], [0.779, 4.322, 10.411], [5.006, 3.281, 10.325], [10.105, 2.311, 9.753], [3.189, 7.409, 5.863], [7.994, 9.043, 0.621], [10.768, 4.619, 1.689], [1.946, 6.178, 0.879], [5.633, 3.729, 2.936], [2.024, 5.216, 5.682], [4.393, 4.357, 5.041]], "Ca": [[10.645, 9.047, 3.197], [8.613, 2.961, 1.508], [5.028, 8.397, 10.279], [6.957, 9.593, 4.851], [9.955, 4.72, 7.526], [9.158, 0.65, 7.592]], "N": [[6.417, 8.228, 3.017], [1.078, 5.029, 0.844], [2.921, 6.419, 10.635], [6.229, 3.833, 9.844], [9.834, 2.371, 5.842], [2.024, 6.628, 5.572], [4.526, 3.8, 3.702]], "O": [[7.583, 4.373, 7.348], [8.748, 1.819, 3.643], [5.458, 4.592, 5.955], [4.087, 7.957, 2.197], [5.364, 6.021, 10.57], [0.731, 10.646, 0.499], [9.934, 6.52, 5.95], [1.861, 7.087, 1.94], [6.045, 7.344, 8.094], [3.007, 8.62, 6.557], [10.741, 3.461, 2.416], [1.015, 4.804, 9.158], [9.532, 5.198, 1.579], [7.733, 5.649, 10.35], [3.558, 5.966, 8.064], [8.756, 7.611, 8.24], [4.862, 10.566, 8.908], [7.43, 7.697, 5.948], [7.747, 5.177, 4.761], [9.105, 3.022, 9.006], [0.899, 4.526, 6.021], [9.113, 9.803, 0.997], [9.426, 1.306, 10.66], [2.131, 9.357, 2.45], [6.999, 1.524, 7.976], [8.995, 10.336, 4.242], [1.464, 10.508, 7.644], [4.447, 1.107, 3.846], [10.28, 7.23, 10.546], [0.104, 1.527, 8.823], [9.993, 9.835, 9.312], [6.564, 3.617, 2.133], [0.559, 9.038, 5.661], [4.465, 7.015, 5.649], [0.038, 3.184, 10.608], [7.008, 9.313, 10.659], [2.362, 1.552, 2.044], [8.749, 7.549, 3.498], [7.297, 9.727, 7.464], [4.614, 9.372, 4.059], [4.894, 1.922, 10.5], [8.069, 7.73, 1.284], [1.836, 2.155, 6.962], [5.255, 10.823, 6.072], [3.651, 10.439, 0.31], [0.79, 7.354, 8.131], [2.62, 10.755, 5.236], [3.171, 4.462, 5.544], [2.705, 1.309, 9.335], [7.386, 2.69, 5.3], [1.736, 2.546, 4.223], [10.701, 0.611, 3.052], [3.95, 4.12, 10.683]], "Si": [[7.099, 4.19, 5.82], [4.201, 10.728, 4.847], [7.406, 8.076, 7.53], [10.078, 10.618, 10.742], [1.885, 9.76, 6.28], [4.046, 0.657, 9.959], [1.571, 1.22, 8.203]]}}, "structure_relaxed_by_dft": {"cubic_cell_side_angstrom": 10.737, "positions_angstrom": {"Al": [[8.874, 6.367, 0.396], [7.368, 3.08, 8.57], [3.285, 2.375, 3.366], [0.785, 2.757, 5.688], [0.79, 2.045, 2.769], [2.086, 6.162, 8.876], [4.942, 6.196, 7.058], [10.157, 8.008, 8.992], [2.23, 10.645, 1.328], [0.54, 7.314, 6.226], [5.994, 0.135, 7.604], [8.453, 6.591, 4.902]], "B": [[9.374, 0.561, 3.622], [4.014, 5.476, 10.587], [2.669, 8.069, 2.259], [5.018, 8.397, 3.067], [6.419, 5.171, 10.122], [8.62, 2.271, 4.915], [7.581, 7.683, 2.603], [0.82, 4.241, 10.384], [4.969, 3.256, 10.299], [10.045, 2.291, 9.705], [3.178, 7.333, 5.758], [7.864, 8.978, 0.577], [10.625, 4.577, 1.704], [1.882, 6.143, 0.923], [5.563, 3.874, 2.848], [1.994, 5.168, 5.641], [4.349, 4.37, 4.999]], "Ca": [[10.564, 8.917, 3.108], [8.477, 2.926, 1.475], [4.944, 8.315, 10.135], [6.888, 9.506, 4.817], [9.872, 4.792, 7.545], [9.118, 0.569, 7.466]], "N": [[6.365, 8.099, 3.041], [1.058, 4.975, 0.902], [2.876, 6.391, 10.602], [6.151, 3.81, 9.736], [9.748, 2.277, 5.74], [2.003, 6.577, 5.452], [4.463, 3.891, 3.635]], "O": [[7.567, 4.33, 7.276], [8.603, 1.736, 3.567], [5.428, 4.564, 5.931], [4.02, 7.803, 2.279], [5.32, 5.998, 10.503], [0.735, 10.478, 0.48], [9.859, 6.459, 5.848], [1.758, 7.059, 1.978], [6.016, 7.245, 8.016], [3.011, 8.542, 6.464], [10.567, 3.433, 2.449], [1.029, 4.746, 9.13], [9.385, 5.138, 1.525], [7.678, 5.634, 10.137], [3.554, 5.933, 8.014], [8.727, 7.502, 8.14], [4.811, 10.493, 8.822], [7.379, 7.577, 5.858], [7.69, 5.068, 4.658], [9.06, 3.092, 9.038], [0.87, 4.492, 6.028], [9.003, 9.694, 0.996], [9.338, 1.282, 10.594], [2.136, 9.308, 2.497], [7.015, 1.495, 7.946], [8.926, 10.18, 4.197], [1.516, 10.396, 7.632], [4.431, 1.189, 3.787], [10.216, 7.184, 10.48], [0.082, 1.509, 8.728], [9.885, 9.743, 9.215], [6.483, 3.784, 2.026], [0.546, 8.999, 5.629], [4.452, 6.921, 5.554], [0.141, 3.068, 10.584], [6.901, 9.304, 10.515], [2.331, 1.573, 1.996], [8.71, 7.412, 3.373], [7.248, 9.615, 7.362], [4.608, 9.363, 3.997], [4.872, 1.896, 10.507], [7.896, 7.648, 1.199], [1.848, 2.131, 6.905], [5.232, 0.062, 6.02], [3.633, 10.309, 0.331], [0.8, 7.263, 8.049], [2.606, 10.711, 5.186], [3.145, 4.414, 5.555], [2.682, 1.337, 9.318], [7.281, 2.609, 5.256], [1.717, 2.573, 4.173], [10.607, 0.579, 2.991], [3.926, 4.093, 10.717]], "Si": [[7.051, 4.122, 5.762], [4.186, 10.714, 4.787], [7.369, 7.965, 7.436], [9.978, 10.504, 10.659], [1.896, 9.697, 6.228], [4.024, 0.653, 9.915], [1.574, 1.216, 8.16]]}}, "run_times": ["melt and quench on the learned potential PET-MAD-S 1.6 (with VASP's single points, to correct its pressure), 6 runs (95 to 102 atoms): 3,041 to 3,330 s each on 4 vCPUs (Intel Xeon).", "r²SCAN+rVV10 relaxation in VASP, 6 runs (95 to 102 atoms): 292 to 790 s each on 16 vCPUs (AMD EPYC, Intel Xeon).", "r²SCAN response to a field in VASP, 4 runs (97 to 102 atoms): 614 to 1,655 s each on 16 vCPUs (AMD EPYC, Intel Xeon).", "r²SCAN+rVV10 force constants in VASP, 4 runs (97 to 102 atoms): 441 to 781 s each on 16 vCPUs (AMD EPYC, Intel Xeon).", "r²SCAN+rVV10 elastic constants in VASP, 5 runs (95 to 102 atoms): 843 to 1,057 s each on 16 vCPUs (AMD EPYC).", "HSE06 levels in VASP, 4 runs (97 to 102 atoms): 154 to 203 s each on 16 vCPUs (AMD EPYC).", "r²SCAN optical spectrum in VASP, 4 runs (97 to 102 atoms): 444 to 731 s each on 16 vCPUs (AMD EPYC, Intel Xeon).", "r²SCAN+rVV10 elastic constants in VASP, with no result: 1,041 s on 16 vCPUs (AMD EPYC)."]}